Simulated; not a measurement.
{"fragment": "Ru(tmm)(CO)3", "formula": "RuC7H6O3", "abbreviations": {"tmm": "trimethylenemethane, C4H6"}, "face": "Ru(10-15)", "about": "Part of a network of reactions for the thermal atomic layer deposition of Ru on itself. The slab was cut from the crystal at rev-vdW-DF2's lattice (a = 2.711, c = 4.276 Å), and is 7.2 Å thick, with its lowest 50% of atoms held. It has narrow (0001) terraces, between steps of both close-packed sorts. In rev-vdW-DF2's tests of this slab with Cl, CO and an adatom, a finer k-mesh than the energies' moved an energy of adsorption by up to 0.01 eV (0.6%), a wider cell (where the site was the same) by 0.01 eV (0.6%), and more held layers by 0.13 eV (7.0%), where the percentages are of those energies' mean size.", "method": "Plane-wave PAW DFT. rev-vdW-DF2 made the structures and vibrations, from starts that learned potentials proposed, and r²SCAN+rVV10, optB88-vdW and RPBE are single points on those structures. optB88-vdW is close kin to rev-vdW-DF2, so their agreement shows little, and RPBE has no dispersion, so it binds large fragments too weakly. A star marks what is adsorbed. Each fragment is alone in its cell on a clean face, where a film that grows is crowded and rough. Energies are electronic, with no zero-point energy unless they say so. The slab is Ru100, with its lowest 50 atoms held, in a cell of 1.69 nm² by 25 Å, with a dipole correction. Its k-mesh is 2×2 shifted for structures and 2×2 shifted for energies, which are extrapolated from a Gaussian smearing of 0.2 eV. Each energy had a search for lower electronic states. rev-vdW-DF2's also tested for a magnet, and the other methods have spin only where it found one. Free molecules and solids were relaxed in rev-vdW-DF2 too, in cells and meshes of their own, and each method has one cutoff for them and the slab. Atoms count as bonded within 1.22 times the sum of their covalent radii plus 0.1 Å, and hollows of different stacking aren't told apart. Wavenumbers are with the slab held still, so by the reduced mass the stretch of a bond to one of its atoms is too low, by up to about half where that atom is much the lighter.", "search": "The learned potential PET-MAD relaxed 64 starts, which were made by bringing the free molecule down onto the face, and as that could put its centre on the slab, 48 more that were docked. It then tried 32 changes to the lowest. Another learned potential relaxed 96 more starts. DFT relaxed 3 of the proposed structures.", "known_errors": ["Against 9 binding energies of H, O and small molecules on Ru, Rh and Ir, derived from measurements, the mean absolute error was 0.33 eV (29% of the mean size) in rev-vdW-DF2, 0.49 (43%) in r²SCAN+rVV10, 0.33 (29%) in optB88-vdW and 0.29 (25%) in RPBE. In rev-vdW-DF2, all of them were too strong. RPBE's error is mostly that of NH₃ and two alkanes, which it binds too weakly or not at all. In rev-vdW-DF2, 7 differences between them of over 0.2 eV (0.61 on average) were 25% off, and 100% had the right sign. So rev-vdW-DF2 missed our pass mark (0.2 eV and 25%, with differences under 50% off and 85% right in sign). Trends between faces are barely tested. No measured case had a halogen, a precursor or a large ligand, or was on Mo or a compound.", "In all 26 whole reactions that were checked against tabulated enthalpies (of metal halides, carbonyls and RuO₄), all four methods put the way from the gaseous precursor to the film too far uphill, by a mean 1.6 to 1.9 eV a molecule (47% to 57% of the mean size). Their spread doesn't show this error, and how it's shared among the steps is unknown.", "A random 75 early fragments were searched again, about three times as hard and from another seed. In rev-vdW-DF2 that found a state over 0.1 eV lower (3% of a mean formation energy) in 6 of them, by at most 0.8 eV. The larger ones among them had had about 50 to 65 starts on PET-MAD, where later ones have 112."], "first_starts_that_became_something_else_on_PET-MAD": {"Ru(tmm)(CO)2* + CO*": 10}, "adsorption_energy_eV": {"reaction": "Ru(tmm)(CO)3(g) → Ru(tmm)(CO)3*", "rev-vdW-DF2": -4.77, "r²SCAN+rVV10": -5.42, "optB88-vdW": -4.58, "RPBE": -2.24, "range": "3.18 eV, 75% of their mean size (0.84 eV without RPBE)", "signs": "agree"}, "formation_energy_eV": {"reaction": "Ru(solid) + 7 CH4(g) + 3 H2O(g) → Ru(tmm)(CO)3* + 14 H2(g)", "rev-vdW-DF2": 5.5, "r²SCAN+rVV10": 6.12, "optB88-vdW": 5.35, "RPBE": 8.57, "range": "3.22 eV, 50% of their mean size (0.77 eV without RPBE)", "signs": "agree"}, "desorption": {"about": "Whole, by detailed balance with an ideal gas, assuming that every collision sticks with no barrier, on 15 sites a nm². It may react sooner. The adsorbate's atoms vibrate harmonically on a rigid slab, with imaginary modes and those under 50 cm⁻¹ raised to that, which understates the entropy of what is loosely bound.", "°C": [200, 300, 400], "rev-vdW-DF2_zero_point_change_on_adsorbing_eV": -0.11, "free_energy_of_adsorption_at_10_Pa_eV": {"rev-vdW-DF2": [-3.39, -3.09, -2.79], "r²SCAN+rVV10": [-4.04, -3.74, -3.44], "optB88-vdW": [-3.2, -2.9, -2.6], "RPBE": [-0.85, -0.55, -0.26]}, "log10_rate_constant_per_s": {"rev-vdW-DF2": [-32.4, -23.5, -17.3], "r²SCAN+rVV10": [-39.3, -29.2, -22.1], "optB88-vdW": [-30.4, -21.8, -15.9], "RPBE": [-5.4, -1.2, 1.7], "range": [33.9, 28.0, 23.8], "range_without_RPBE": [8.9, 7.4, 6.2]}}, "in_rev-vdW-DF2": {"bonded": "Ru to 5 Ru; C to 1 Ru (×4); C to 2 Ru; O to 1 Ru", "bonds_to_the_slab_Å": {"Ru1–Ru(s)": [2.71, 2.74, 2.85, 2.91, 2.96], "C5–Ru(s)": [2.34], "C6–Ru(s)": [2.19], "C9–Ru(s)": [2.11], "C12–Ru(s)": [2.0], "C14–Ru(s)": [2.02, 2.11], "O15–Ru(s)": [2.24]}, "own_bonds_Å": {"Ru1–C2": 2.23, "C2–C5": 1.49, "C5–C6": 1.43, "C5–C9": 1.46, "Ru1–C12": 2.02, "C12–O13": 1.22, "Ru1–C14": 2.13, "C14–O15": 1.27, "Ru1–C16": 1.88, "C16–O17": 1.16}, "bader_charge_e": -1.2, "bader_charges_e": {"Ru1": 0.54, "C2": -0.13, "C5": -0.07, "C6": -0.15, "C9": -0.19, "C12": 0.6, "O13": -1.11, "C14": 0.38, "O15": -1.08, "C16": 0.95, "O17": -1.1}, "work_function_eV": {"clean": 4.87, "with_it": 4.95}, "d_band_centre_of_the_bonded_atoms_when_clean_eV": -1.41, "largest_move_of_a_slab_atom_Å": 0.1, "wavenumbers_cm-1": "44 64 80 95 110 119 130 145 172 179 220 258 289 305 339 361 383 389 399 421 435 457 473 491 528 557 570 615 690 712 824 860 910 957 994 1075 1096 1253 1287 1314 1379 1388 1439 1544 1983 2933 2954 2982 3019 3036 3102", "poses_and_their_eV_above_it_on_the_structures_mesh": [["Ru to 5 Ru; C to 1 Ru (×4); C to 2 Ru; O to 1 Ru", 0.0], ["Ru to 4 Ru; C to 2 Ru (×2); C to 1 Ru (×4); O to 1 Ru", 0.11], ["Ru to 5 Ru; C to 1 Ru (×2); C to 2 Ru (×3); O to 1 Ru", 0.26]], "structure_Å": "Ru1 0.00 0.00 0.95; C2 -0.55 1.84 2.07; H3 -1.54 2.14 1.70; H4 -0.66 1.56 3.13; C5 0.41 2.98 1.96; C6 1.81 2.74 2.07; H7 2.15 1.80 2.51; H8 2.48 3.59 2.23; C9 -0.13 4.34 1.93; H10 -1.20 4.41 2.18; H11 0.48 5.09 2.44; C12 -1.96 -0.43 1.20; O13 -2.94 -0.39 1.93; C14 1.51 -1.44 0.53; O15 2.09 -2.42 1.10; C16 0.43 -0.56 2.70; O17 0.66 -0.92 3.77; Ru(s) -0.59 1.28 -1.52; Ru(s) 0.73 -1.16 -1.41; Ru(s) -1.88 -1.03 -0.71; Ru(s) 1.41 2.34 -0.05; Ru(s) 2.74 0.00 -0.15; Ru(s) 0.17 4.74 -0.12; Ru(s) 3.98 -2.42 -0.10"}, "run_times": ["a search for a fragment's poses with the learned potential PET-MAD (117 atoms): 899 s on 16 vCPUs (AMD EPYC).", "relaxations with a learned potential, and not DFT (117 atoms): 30 s on one shared H100.", "rev-vdW-DF2 relaxation of a slab, 4 runs (100 to 117 atoms): 60 to 715 s each on 16 vCPUs (AMD EPYC, Intel Xeon).", "rev-vdW-DF2 single point on a slab, with a search for lower electronic states, 3 runs (100 to 117 atoms): 44 to 787 s each on 16 vCPUs (AMD EPYC).", "r²SCAN+rVV10 single point on a slab, with a search for lower electronic states, 2 runs (100 to 117 atoms): 226 to 427 s each on 16 vCPUs (AMD EPYC, Intel Xeon).", "optB88-vdW single point on a slab, with a search for lower electronic states, 2 runs (100 to 117 atoms): 54 to 215 s each on 16 vCPUs (AMD EPYC, Intel Xeon).", "RPBE single point on a slab, with a search for lower electronic states, 2 runs (100 to 117 atoms): 59 to 70 s each on 16 vCPUs (AMD EPYC, Intel Xeon).", "rev-vdW-DF2 force constants of an adsorbate by finite differences in the DFT code, 3 runs (117 atoms): 1,336 to 1,871 s each on 16 vCPUs (AMD EPYC, Intel Xeon)."]}